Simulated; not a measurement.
{"formula": "AgAl2Te3I", "space_group": "Cm", "property": "Bader charges", "method": {"name": "r²SCAN+rVV10, with Bader's analysis of the density", "program": "our DFT code", "known_error": "In our tests on over 100 crystals, our DFT code's and VASP's mean charges of an element differed by 0.01 e in the median, and by about 0.3 e at most, in perchlorates, where our DFT code's match a calculation with all the electrons."}, "notes": ["Sites are numbered by element in the order of the structure's list, and are given only where an element's atoms differ by 0.05 e or more.", "A Bader charge is not an oxidation state: in a salt it's usually smaller, and in an alloy it also counts how the atoms share the space.", "Our own script averages the atoms' charges, and gives any maximum of the density on a bond between two like atoms of a non-metal or metalloid to those atoms.", "The values leave out spin–orbit coupling.", "The remaining notes are on the crystal's structure and ground state.", "r²SCAN+rVV10 puts Cu's and Ag's filled d levels too high, so such a compound's gap is typically 0.6 to 1.1 eV too narrow, and can close."], "values": {"mean_charges_e": {"Ag": 0.19, "Al": 2.01, "Te": -1.19, "I": -0.65}, "charges_of_unlike_sites_e": {"Te1": -1.11, "Te2": -1.33, "Te3": -1.12}, "mean_basin_volumes_Å3": {"Ag": 25.1, "Al": 8.4, "Te": 46.4, "I": 48.5}}, "structure": {"cell": {"a": 14.159, "b": 4.21, "c": 7.809, "beta": 99.29}, "sites": [["Ag", "2a", 0, 0, 0], ["Al", "2a", 0.2477, 0, 0.7197], ["Al", "2a", 0.495, 0, 0.4821], ["Te", "2a", 0.4338, 0, 0.7803], ["Te", "2a", 0.6857, 0, 0.5231], ["Te", "2a", 0.9289, 0, 0.3031], ["I", "2a", 0.2035, 0, 0.0241]], "relaxed_in": "r²SCAN+rVV10", "starting_structure": "a calculated one, made by putting other elements into a structure from the Materials Project or the Crystallography Open Database and relaxing it with the learned potential PET-OMat"}, "ground_state": {"method": "r²SCAN+rVV10", "program": "our DFT code", "energy_above_hull_meV_per_atom": 22, "magnetic_order": "none"}, "run_times": {"this_property": ["Our DFT code, r²SCAN+rVV10 single point with Bader charges (7 atoms, 200 k-points): 52 s on 4 vCPUs (Intel Xeon)."]}}